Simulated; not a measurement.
{"material": "amorphous Al oxynitride with 50% N", "nominal_atomic_percent": {"Al": 45.45, "N": 27.27, "O": 27.27}, "how_its_cells_were_made": "The learned potential PET-MAD-S 1.6 cooled 6 melts of about 99 atoms (starting temperature 3400 to 3700 K) at 74 to 82 K/ps, with its pressure corrected to DFT's, to 45% of their starting temperature, and then to 300 K in a few ps. VASP, in r²SCAN+rVV10 without spin, then relaxed each glass's atoms and volume at 0 K. Springs kept the hot anions from pairing. So fast a quench leaves more disorder than a real glass has, and the composition may really crystallise or unmix.", "cell": "Number 5 of 6. One cell's values scatter about the glass's.", "atoms_in_the_cell": {"Al": 45, "N": 27, "O": 27}, "structure": {"method": "A learned potential's quench, last relaxed in r²SCAN+rVV10 by our DFT code.", "cubic_cell_side_angstrom": 10.263, "positions_angstrom": {"Al": [[8.3, 2.75, 3.64], [3.01, 4.58, 1.36], [8.73, 7.27, 2.01], [4.99, 1.02, 6.86], [1.38, 3.52, 9.96], [4.28, 9.41, 4.09], [9.57, 5.33, 8.29], [4.78, 3.08, 9.46], [4.55, 6.83, 6.08], [0.83, 2.15, 2.25], [9.2, 8.51, 4.58], [5.93, 7.9, 1.68], [7.12, 10.11, 3.43], [7.58, 2.09, 0.93], [4.79, 0.4, 1.37], [4.17, 5.01, 3.69], [10.01, 9.42, 7.36], [0.96, 5.93, 3.27], [4.23, 4.03, 6.6], [2.46, 1.84, 7.75], [9.61, 4.3, 1.24], [6.96, 8.73, 6.76], [1.7, 3.44, 4.87], [7.05, 5.92, 3.98], [2.48, 9.05, 8.16], [9.94, 2.52, 7.35], [9.24, 9.8, 1.31], [6.45, 5.66, 8.1], [0.55, 7.92, 9.95], [1.63, 6.43, 7.29], [6.23, 5.1, 1.04], [8.02, 7.75, 9.4], [5.31, 8.55, 8.7], [0.3, 0.76, 9.8], [3.85, 5.95, 9.0], [2.01, 9.63, 1.84], [0.46, 1.06, 4.98], [3.51, 1.79, 4.19], [5.46, 2.61, 2.2], [9.3, 5.15, 5.45], [7.97, 0.91, 5.89], [7.74, 0.18, 8.68], [1.83, 8.53, 4.99], [7.31, 3.57, 6.16], [3.23, 7.65, 0.59]], "N": [[3.57, 3.64, 4.88], [5.44, 5.0, 9.51], [8.64, 9.03, 2.85], [7.77, 4.31, 4.5], [3.35, 5.63, 7.16], [0.82, 9.47, 8.89], [7.06, 6.49, 2.16], [7.02, 1.7, 2.79], [8.4, 8.77, 7.95], [7.52, 9.53, 5.22], [9.19, 8.09, 0.44], [4.87, 4.32, 2.12], [5.87, 7.32, 7.3], [9.14, 1.88, 4.97], [0.94, 2.16, 8.8], [0.26, 9.6, 5.55], [4.17, 2.59, 7.72], [1.64, 1.89, 3.86], [4.44, 0.61, 5.15], [8.86, 3.98, 7.11], [1.29, 3.74, 1.49], [6.05, 10.08, 7.91], [5.69, 1.89, 0.41], [8.58, 0.77, 10.25], [3.64, 7.89, 9.04], [0.65, 0.49, 1.37], [5.58, 9.44, 2.64]], "O": [[0.51, 4.65, 4.46], [1.88, 8.07, 6.79], [2.53, 9.44, 3.5], [1.26, 2.38, 6.35], [0.11, 5.87, 6.68], [1.59, 8.04, 1.13], [0.72, 6.59, 8.84], [7.68, 3.96, 0.91], [8.02, 6.1, 8.79], [0.69, 7.44, 4.13], [3.71, 8.03, 5.1], [6.63, 1.96, 6.34], [6.41, 8.22, 10.12], [9.38, 2.76, 2.21], [9.82, 5.86, 2.16], [5.98, 4.56, 6.79], [8.99, 0.94, 7.47], [2.79, 5.87, 0.14], [4.46, 7.09, 1.61], [2.64, 5.57, 2.96], [10.05, 4.39, 9.74], [3.46, 9.7, 0.81], [8.43, 6.8, 4.85], [5.32, 6.03, 4.61], [3.16, 3.43, 10.08], [3.15, 0.25, 7.6], [4.06, 1.59, 2.51]]}}, "density": {"method": "The volume that VASP's r²SCAN+rVV10 gave after the learned potential's quench.", "known_error": "It was 4% from the measured density (root mean square) in 45 oxide glasses and dense films.", "g_per_cm3": 3.11}, "thermal_conductivity": {"method": "Calculated by the harmonic theory of Allen and Feldman, in r²SCAN+rVV10 without spin, by our plane-wave PAW DFT code. That relaxed the cell's atoms again at its volume, to 0.003 eV/Å, and found its force constants by perturbation theory, at 500 eV and Γ. They were interpolated to 4×4×4 wavevectors, with the long-ranged forces of the Born charges. A mode's diffusivity sums its couplings to the others by the heat flux, and we gave that sum's delta function a Gaussian's standard deviation of 1.6 meV, which is four spacings of the lower half of the modes. The modes have Bose–Einstein statistics, and the structure is frozen at every temperature. Anharmonicity, the long free paths of sound waves, any electrons' heat and a film's interfaces are left out.", "known_error": "It usually reads low, and it failed its check on films. For about 55 bulk oxide glasses at room temperature, it gave a median 0.8 of the measured value, and 0.65 to 1.1 for eight in ten. About a quarter of those were measured as diffusivities, which we multiplied by our own heat capacities. For 19 oxide and nitride films the median was 0.8 too, but that range was 0.5 to 1.6, and it predicted the changes between one laboratory's films no better than assuming none. In–Zn and In–Ga–Zn oxides read 0.45 to 0.75, and no oxide of Hf or Zr could be checked. Other temperatures are nearly unchecked, and the cold values can be much lower still, as Si₃N₄'s was at 100 K.", "cautions": ["Some of these results are doubtful; see the notes after them."], "at_300_k_w_per_m_k": 1.55, "along_x_y_and_z_at_300_k_w_per_m_k": [1.69, 1.47, 1.49], "by_temperature_w_per_m_k": {"100 K": 0.574, "150 K": 0.932, "200 K": 1.2, "250 K": 1.4, "300 K": 1.55, "400 K": 1.73, "500 K": 1.84, "600 K": 1.9}, "notes_on_the_results": {"cautions": ["In this cell, halving or doubling the Gaussian changes the value at 100 K by 17%."]}}, "dielectric_response": {"method": "Perturbation theory in r²SCAN+rVV10 by our DFT code, on a shifted 2×2×2 mesh, with the ions' part from the harmonic modes at Γ. One soft mode can dominate that part in a cell.", "known_error": "These weren't themselves checked against measurements. In 356 oxide cells both constants were a median 2% above those of a method in VASP, whose static constant erred by about 25% against measured oxides. That one was 1.6 to 1.8 times too high for five of nine films with much La or Zr, and only 0.4 to 0.6 of the four highest measured constants, those of Nb₂O₅, SrTa₂O₆, LaLuO₃ and a bismuth borate.", "electronic_dielectric_constant": 3.6, "static_dielectric_constant": 9.42, "mean_born_charges_e": {"Al": 2.64, "N": -2.35, "O": -2.06}}, "run_times": ["r²SCAN+rVV10 relaxation, perturbation theory with a field and Allen–Feldman sums in our DFT code (99 atoms): 279 s on 16 vCPUs (AMD EPYC)."]}